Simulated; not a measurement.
{"material": "amorphous Sn₅₄Al₂₄Zn₂₂ oxide", "nominal_atomic_percent": {"Al": 9.02, "O": 62.41, "Sn": 20.3, "Zn": 8.27}, "how_its_cells_were_made": "The learned potential PET-MAD-S 1.6 cooled 6 melts of about 99 atoms (starting temperature 3500 to 4000 K) at 77 to 88 K/ps, with its pressure corrected to DFT's, to 45% of their starting temperature, and then to 300 K in a few ps. VASP, in r²SCAN+rVV10 without spin, then relaxed each glass's atoms and volume at 0 K. Springs kept the hot anions from pairing. So fast a quench leaves more disorder than a real glass has, and the composition may really crystallise or unmix.", "cell": "Number 1 of 6. One cell's values scatter about the glass's.", "atoms_in_the_cell": {"Al": 8, "O": 60, "Sn": 20, "Zn": 8}, "structure": {"method": "A learned potential's quench, last relaxed in r²SCAN+rVV10 by our DFT code.", "cubic_cell_side_angstrom": 10.398, "positions_angstrom": {"Al": [[8.76, 6.92, 0.33], [5.32, 3.77, 8.22], [4.21, 3.0, 5.17], [4.06, 0.2, 4.53], [2.95, 0.25, 1.64], [6.78, 1.57, 6.76], [0.13, 1.83, 2.21], [8.91, 9.78, 2.52]], "O": [[7.75, 5.56, 1.31], [9.57, 0.82, 3.53], [8.43, 8.42, 1.43], [5.64, 9.88, 5.06], [6.83, 10.18, 9.89], [1.19, 1.23, 8.59], [10.16, 5.7, 3.87], [7.44, 3.34, 3.25], [1.9, 3.97, 9.45], [9.25, 6.38, 6.92], [4.81, 7.37, 5.5], [3.16, 9.37, 5.91], [0.84, 3.38, 6.7], [6.61, 4.95, 7.26], [5.32, 5.06, 9.45], [4.65, 1.72, 3.73], [8.42, 1.31, 6.21], [7.39, 6.27, 4.44], [3.53, 1.43, 5.88], [4.53, 8.83, 0.56], [6.79, 8.01, 7.17], [9.53, 5.68, 9.56], [1.59, 9.05, 8.27], [2.58, 6.79, 3.42], [6.0, 2.7, 5.72], [4.38, 1.09, 0.94], [1.57, 6.35, 8.42], [3.28, 9.81, 3.12], [0.74, 7.97, 5.61], [4.14, 2.63, 9.25], [2.05, 9.82, 0.37], [1.87, 1.71, 1.67], [8.35, 8.82, 4.29], [6.48, 2.41, 8.31], [6.13, 0.13, 7.5], [7.16, 0.25, 2.23], [4.33, 7.55, 8.25], [4.67, 3.57, 1.73], [8.75, 3.96, 5.62], [9.41, 9.26, 6.98], [1.93, 5.64, 5.89], [9.61, 3.07, 1.14], [9.83, 8.24, 9.56], [0.17, 9.06, 3.09], [4.96, 4.54, 4.43], [10.36, 3.2, 3.43], [10.2, 6.26, 1.46], [2.1, 4.52, 1.51], [9.1, 0.59, 8.88], [3.87, 10.19, 8.52], [6.72, 2.41, 0.45], [9.16, 3.11, 8.63], [7.1, 7.37, 9.96], [2.22, 7.17, 0.48], [2.65, 3.63, 4.23], [4.01, 3.94, 6.97], [0.74, 0.74, 5.96], [9.77, 0.55, 1.01], [5.79, 8.25, 2.7], [4.61, 6.16, 1.81]], "Sn": [[0.15, 7.66, 7.63], [0.32, 10.04, 9.8], [10.01, 1.82, 7.36], [2.38, 0.37, 7.17], [1.05, 5.63, 10.37], [6.13, 6.58, 8.41], [4.97, 8.97, 6.84], [3.1, 8.41, 9.63], [2.25, 4.63, 7.57], [6.52, 8.92, 1.0], [10.11, 9.64, 5.05], [5.34, 1.01, 9.42], [6.45, 8.06, 4.5], [0.83, 4.3, 4.87], [3.08, 3.02, 0.54], [6.83, 4.5, 5.18], [8.52, 2.02, 10.21], [6.0, 1.98, 2.31], [9.08, 4.63, 2.41], [3.57, 5.0, 2.98]], "Zn": [[8.68, 2.28, 4.48], [5.92, 5.12, 0.95], [8.82, 4.81, 7.85], [2.72, 7.41, 5.27], [7.84, 9.46, 8.14], [3.87, 7.9, 2.3], [0.82, 7.31, 2.78], [9.16, 6.84, 5.08]]}}, "density": {"method": "The volume that VASP's r²SCAN+rVV10 gave after the learned potential's quench.", "known_error": "It was 4% from the measured density (root mean square) in 45 oxide glasses and dense films.", "g_per_cm3": 6.02}, "thermal_conductivity": {"method": "Calculated by the harmonic theory of Allen and Feldman, in r²SCAN+rVV10 without spin, by our plane-wave PAW DFT code. That relaxed the cell's atoms again at its volume, to 0.003 eV/Å, and found its force constants by perturbation theory, at 500 eV and Γ. They were interpolated to 4×4×4 wavevectors, with the long-ranged forces of the Born charges. A mode's diffusivity sums its couplings to the others by the heat flux, and we gave that sum's delta function a Gaussian's standard deviation of 1.2 meV, which is four spacings of the lower half of the modes. The modes have Bose–Einstein statistics, and the structure is frozen at every temperature. Anharmonicity, the long free paths of sound waves, any electrons' heat and a film's interfaces are left out.", "known_error": "It usually reads low, and it failed its check on films. For about 55 bulk oxide glasses at room temperature, it gave a median 0.8 of the measured value, and 0.65 to 1.1 for eight in ten. About a quarter of those were measured as diffusivities, which we multiplied by our own heat capacities. For 19 oxide and nitride films the median was 0.8 too, but that range was 0.5 to 1.6, and it predicted the changes between one laboratory's films no better than assuming none. In–Zn and In–Ga–Zn oxides read 0.45 to 0.75, and no oxide of Hf or Zr could be checked. Other temperatures are nearly unchecked, and the cold values can be much lower still, as Si₃N₄'s was at 100 K.", "at_300_k_w_per_m_k": 0.883, "along_x_y_and_z_at_300_k_w_per_m_k": [0.865, 0.895, 0.888], "by_temperature_w_per_m_k": {"100 K": 0.434, "150 K": 0.603, "200 K": 0.728, "250 K": 0.819, "300 K": 0.883, "400 K": 0.963, "500 K": 1.01, "600 K": 1.03}}, "dielectric_response": {"method": "Perturbation theory in r²SCAN+rVV10 by our DFT code, on a shifted 2×2×2 mesh, with the ions' part from the harmonic modes at Γ. One soft mode can dominate that part in a cell.", "known_error": "These weren't themselves checked against measurements. In 356 oxide cells both constants were a median 2% above those of a method in VASP, whose static constant erred by about 25% against measured oxides. That one was 1.6 to 1.8 times too high for five of nine films with much La or Zr, and only 0.4 to 0.6 of the four highest measured constants, those of Nb₂O₅, SrTa₂O₆, LaLuO₃ and a bismuth borate.", "electronic_dielectric_constant": 4.05, "static_dielectric_constant": 16.9, "mean_born_charges_e": {"Al": 3.04, "O": -2.04, "Sn": 4.02, "Zn": 2.23}}, "run_times": ["r²SCAN+rVV10 relaxation, perturbation theory with a field and Allen–Feldman sums in our DFT code (96 atoms): 486 s on 16 vCPUs (AMD EPYC)."]}